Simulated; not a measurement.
{"formula": "NpIClF", "space_group": "R3m", "property": "effective masses", "method": {"name": "r²SCAN+rVV10 without spin–orbit coupling or phonons, as the bare bands' conductivity masses, averaged over each edge's carriers at 300 K", "program": "The DFT code and BoltzTraP2 26.3.1"}, "notes": ["A carrier's mass is the harmonic mean over directions.", "The distance to the next band is the least at one k-point, among the states within 0.1 eV of the edge.", "A density-of-states mass is that of one band with both spins which would hold as many carriers.", "The moments are held in their order, which a real crystal may have lost at 300 K. Another order, even of nearly the same energy, can halve or double a heavy mass.", "Values are capped at 50 mₑ. A heavier mass is only rough, and the interpolation's noise can make it far too light.", "In reality an actinide's 5f bands are much changed by spin–orbit coupling and by correlation, which are left out, so the figures for any edge that is made of them are only a rough guide.", "Coordinates of k are in the reciprocal axes of the conventional cell.", "The remaining notes are on the crystal's structure and ground state.", "A partly filled 5f shell has several states in r²SCAN, and a calculation can end in one that is up to 0.1 eV per atom above the lowest, with another gap and another ranking of the magnetic orders.", "The ground state's moments on neptunium are the spins alone, without the orbital moments that spin–orbit coupling brings. The real moments on neptunium, and their order, may be quite different, or they may vanish.", "r²SCAN puts the filled 5f levels of neptunium too high and the empty ones too low, so the real gap may be much wider than r²SCAN's, as it was by 1.5 to 2 eV in our tests of three dioxides.", "With spin–orbit coupling a gap in r²SCAN+rVV10 is usually too narrow, so it needn't be nearer the real one than the gap without.", "r²SCAN+rVV10 can choose the wrong magnetic order, or give one to a crystal that really has none."], "caution": "Some of these results are doubtful; see the notes after them.", "structure": {"cell": {"a": 4.17, "c": 21.192}, "sites": [["Np", "3a", 0, 0, 0], ["I", "3a", 0, 0, 0.4389], ["Cl", "3a", 0, 0, 0.254], ["F", "3a", 0, 0, 0.667]], "relaxed_in": "r²SCAN+rVV10", "starting_structure": "a calculated one from the Alexandria database"}, "values": {"electron_mass_mₑ": 49, "electron_masses_by_direction_mₑ": {"in the ab plane": 35, "along c": "over 50"}, "electron_density_of_states_mass_mₑ": 24, "effective_density_of_conduction_states_at_300_K_per_cm3": 2.9e+21, "conduction_bottom_at": "near k = (0, 0.13, 0.87)", "distance_to_the_next_conduction_band_of_its_spin_eV": 0.0, "distance_to_the_conduction_bottom_of_the_other_spin_eV": 0.79, "hole_mass_mₑ": "over 50", "hole_masses_by_direction_mₑ": {"in the ab plane": "over 50", "along c": "over 50"}, "hole_density_of_states_mass_mₑ": 41, "effective_density_of_valence_states_at_300_K_per_cm3": 6.5e+21, "valence_top_at": "Γ", "distance_to_the_next_valence_band_of_its_spin_eV": 0.0, "distance_to_the_valence_top_of_the_other_spin_eV": 0.92}, "ground_state": {"method": "r²SCAN+rVV10", "program": "dft", "energy_above_hull_meV_per_atom": 0, "magnetic_order": "ferromagnetic", "kind_of_order_is_decided_in_this_method": false}, "notes_on_the_results": {"notes": ["Electrons, whose edge lies at a point near k = (0, 0.13, 0.87): 34.8 mₑ in the ab plane and 240 along c, with a harmonic mean of 48.7. Their density-of-states mass, that of one band with both spins which would hold as many carriers as all their valleys do, is 23.7 mₑ. At the edge's own wavevector, the next band of its spin lies 0.07 eV higher. Among the states within 0.1 eV of the edge, that vertical distance falls to zero. The other spin's edge lies about 0.79 eV higher.", "The valence band comes within 0.02 eV of its top at a point near k = (0, 0.13, 0.87) too.", "Holes, whose edge lies at Γ: 56 mₑ in the ab plane and 150 along c, with a harmonic mean of 70. Their band comes within 0.02 eV of that edge at a point near k = (0, 0.13, 0.87), where the gap counts as direct. Their density-of-states mass, that of one band with both spins which would hold as many carriers as all their valleys do, is 40.6 mₑ. At the edge's own wavevector, the next band of its spin lies 0.02 eV lower. Among the states within 0.1 eV of the edge, that vertical distance falls to zero. The other spin's edge lies about 0.92 eV lower.", "HSE06 puts the conduction bottom at zone-boundary point k = (0, 0, 1.5), so the electrons' masses may differ from these.", "HSE06 puts the valence top at zone-boundary point k = (0, 0, 1.5), so the holes' masses may differ from these.", "The gap of these bands, 1.98 eV, is well under HSE06's, 3.51, so their edges may be other states than the real ones, or have other shapes.", "The remaining notes are on the crystal's structure and ground state.", "The magnetic order is undecided, since the lowest states are too close to rank with confidence."], "on_the_method": {"known_error": "We have no test on magnets or on bands as narrow as its electrons' and holes', whose masses depend strongly on the functional, and whose real carriers often hop as small polarons."}}, "run_times": {"this_property": ["r²SCAN+rVV10 single point with band energies, 4 runs (4 atoms, 392 k-points, spin-polarised): from 73 s (bands at 1 k-point) to 92 s (bands at 68 k-points) on 4 vCPUs (Intel Xeon), summing to 5.3 min.", "r²SCAN+rVV10 single point with band energies, 2 runs (4 atoms, 392 k-points, bands at 320 k-points, spin-polarised): 28 to 45 s each on 16 vCPUs (Intel Xeon).", "BoltzTraP2, band interpolation and Boltzmann transport (4 atoms, 7 bands, 102 irreducible k-points): 9 s on 4 vCPUs (Intel Xeon).", "Together these used 41 vCPU-minutes."]}}